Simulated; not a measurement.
{"formula": "Rb2UBr2Cl4", "space_group": "C2/m", "property": "relaxed structure and formation energy", "method": {"name": "r²SCAN+U (U = 1 eV on uranium)", "program": "dft", "known_error": "On oxides and halides of Ce and uranium in our tests, it missed measured formation enthalpies by 0.04 eV per atom on average."}, "notes": ["A learned potential took the relaxation's first steps, and DFT finished it. No distortion of lower symmetry was looked for, except any that an order of spins or orbitals brings, so the crystal may be unstable against one.", "The values with spin–orbit coupling rest on a further run, with no atom moved and the spins started along c. All the others leave it out.", "The hull is built from a list of measured and predicted phases of these elements, in the same method. Most of those were relaxed by a learned potential and then loosely by DFT, which in a few left the potential's cell as it was.", "The energies of the metals with a U, and of O₂, F₂ and Cl₂, each have a shift that is fitted to measured formation enthalpies.", "The formation energy is relative to bcc Rb, uranium's fitted energy, solid Br₂ and Cl₂'s fitted energy.", "Our list of phases has no other structure of this formula, so none was compared.", "The moments on uranium are the spins alone, without the orbital moment, which opposes the spin and is usually as large or larger. The real moments on uranium, and their order, may be quite different, or they may vanish.", "Uranium has no stable isotope, so this crystal is radioactive.", "The formation energy isn't corrected for spin–orbit coupling.", "In our tests on UO₂, CeO₂ and CeF₃, the gap in r²SCAN+U was about 1 to 3 eV too narrow (against the measured gaps in Chen and Kaltsoyannis, J. Phys. Chem. C 126, 11426, 2022; Lukens et al., Chemical Science, 2023; and Itoh et al., Journal of Luminescence, 2009).", "With spin–orbit coupling a gap in r²SCAN+U is usually too narrow, so it needn't be nearer the real one than the gap without.", "r²SCAN+U can choose the wrong magnetic order, or give one to a crystal that really has none."], "caution": "Some of these results are doubtful; see the notes after them.", "structure": {"cell": {"a": 13.295, "b": 7.411, "c": 7.643, "beta": 124.1}, "sites": [["Rb", "4i", 0.2429, 0, 0.7167], ["U", "2a", 0, 0, 0], ["Br", "4i", 0.2513, 0, 0.1826], ["Cl", "8j", 0.0366, 0.2464, 0.276]], "relaxed_in": "r²SCAN+U (U = 1 eV on uranium)", "before_relaxation": {"source": "a calculated one from the Alexandria database", "space_group": "I4/mmm", "cell": {"a": 7.613, "c": 11.16}, "sites": [["Rb", "4d", 0, 0.5, 0.25], ["U", "2a", 0, 0, 0], ["Br", "4e", 0, 0, 0.2517], ["Cl", "8h", 0.2422, 0.2422, 0]]}}, "values": {"formation_energy_eV_per_atom": -2.104, "energy_above_hull_meV_per_atom": 3, "band_gap_eV": 1.85, "gap_is_direct": false, "least_direct_gap_eV": 1.92, "density_g_per_cm3": 3.78, "volume_Å3_per_atom": 34.65, "magnetic_order": "ferromagnetic", "kind_of_order_is_decided_in_this_method": false, "net_moment_μB_per_formula_unit": 2.0, "band_gap_with_spin_orbit_eV": 1.65, "dimensions_of_bonding": 3, "is_polar": false, "nearest_neighbours_Å": {"U–Cl": 2.62, "U–Br": 2.81, "Rb–Cl": 3.44}, "neighbours": {"Rb": "4 Cl (2 at 3.44 and 2 at 3.46 Å) and 4 Br (1 at 3.50, 2 at 3.78 and 1 at 4.15 Å) [4 more Cl at 4.17 to 4.28 Å]", "U": "4 Cl at 2.62 Å and 2 Br at 2.81 Å [UCl₄Br₂ octahedron]", "Br": "1 U at 2.81 Å and 4 Rb (1 at 3.50, 2 at 3.78 and 1 at 4.15 Å)", "Cl": "1 U at 2.62 Å and 2 Rb at 3.44 and 3.46 Å"}, "lowest_mixture_of_other_formulas": [{"formula": "Rb2UCl6", "space_group": "P2_1/c", "share_of_atoms": 0.667, "formation_energy_eV_per_atom": -2.232, "structure_is_from": "Alexandria"}, {"formula": "Rb2UBr6", "space_group": "P2_1/c", "share_of_atoms": 0.333, "formation_energy_eV_per_atom": -1.859, "structure_is_from": "Alexandria"}], "energy_above_that_mixture_meV_per_atom": 3}, "notes_on_the_results": {"notes": ["The crystal's relaxation moved far from the starting structure.", "The crystal's relaxation began in space group I4/mmm with 9 atoms in the primitive cell, and didn't keep that symmetry.", "The magnetic order is undecided, since the lowest states are too close to rank with confidence. The spins lie 7.4 Å or more apart and hardly couple, so they would be paramagnetic at all but the lowest temperatures.", "The gap depends on the order: in r²SCAN+U and on the same k-points, another state, with opposed spins and no net moment, has a gap that is 0.07 eV wider.", "Occupations of the f shells' natural orbitals, out of 1 for each spin, with U = 1 eV on uranium: U, majority 1.00 × 2, 0.15, 0.14, 0.07, 0.05, 0.04 and minority 0.10, 0.09, 0.08, 0.04 × 2, 0.03, 0.00. These 5f orbitals are found without spin–orbit coupling, which would mix them, so the real states are combinations of them.", "The electrons with a U may settle in several states, and this is the lowest that a search found in this cell. The orbitals with a U have less symmetry than the starting structure, and the atoms were free to follow. An order of f orbitals can distort a crystal far more here than it really does.", "The band gap is indirect, from the zone-boundary point k = (0, 0, 0.5) to a point near k = (0.05, 0.52, −0.01). Both edges of the gap belong to the majority spin. The least direct gap within one spin lies at the zone-boundary point k = (0.5, 0.5, 0). Here k is in the reciprocal axes of the conventional cell."]}, "run_times": {"relaxation_and_ground_state": ["The learned potential PET-OMat, first guess at the structure, which DFT may not use (9 atoms): 7 s on 4 vCPUs (AMD EPYC).", "r²SCAN+U single point, 19 runs: from 9 s (9 atoms, 3×3×3 k-mesh, light settings) to 1.9 min (18 atoms, 18 k-points, spin-polarised, light settings) on 4 vCPUs (Intel Xeon), summing to 11 min.", "r²SCAN+U single point, 5 runs (spin-polarised): from 12 s (18 atoms, 16 k-points, light settings) to 3.8 min (18 atoms, 64 k-points) on 16 vCPUs, summing to 8.5 min.", "r²SCAN+U search for the lowest filling of the orbitals, 3 runs (9 atoms, 2×2×2 k-mesh, spin-polarised, light settings): 62 to 97 s each on 4 vCPUs (Intel Xeon), summing to 4.2 min.", "r²SCAN+U relaxation (9 atoms, 3×3×3 k-mesh, spin-polarised, 19 steps): 6.2 min on 4 vCPUs (Intel Xeon).", "r²SCAN+U relaxation (9 atoms, 3×3×3 k-mesh, spin-polarised, 7 steps): 49 s on 16 vCPUs (Intel Xeon).", "r²SCAN+U single point with band energies, 2 runs (9 atoms, 128 k-points, spin-polarised): 32 s (bands at 86 k-points) and 33 s (bands at 62 k-points) on 16 vCPUs (Intel Xeon).", "r²SCAN+U single point with band energies (9 atoms, 3×3×3 k-mesh, bands at 16 k-points, spin-polarised): 34 s on 4 vCPUs (Intel Xeon).", "r²SCAN+U+SOC single point with band energies, 2 runs (9 atoms, 3×3×3 k-mesh): 69 s (bands at 16 k-points) and 2.0 min (with a search for the band edges over many further k-points) on 16 vCPUs.", "Together these used 5.1 vCPU-hours."]}}